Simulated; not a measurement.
{"formula": "NiGaF6", "space_group": "R-3", "property": "shifts of the vibrations at Γ with pressure", "method": {"name": "harmonic modes at Γ, from force constants by displacements in r²SCAN+U, in cells with 2% less and more volume, with the shape and atoms relaxed, in the same magnetic order", "program": "The DFT code, with our own scripts for the modes and their slopes", "known_error": "We haven't tested a magnet's slopes against measurement, but in 14 insulators without moments, half of 62 measured slopes, all under 10 cm⁻¹ per GPa, were met within 0.4."}, "notes": ["A Grüneisen parameter is −d ln ν/d ln V, and a slope is that times the frequency over the bulk modulus, both at zero pressure and 0 K.", "In our tests, two codes' Grüneisen parameters differed by up to 0.15 for lines above 170 cm⁻¹, and mostly by up to 0.4 for those from 90 to 150, and none under 90 was compared. For a line near 90 cm⁻¹ that pressure softens fast, they were −5.9 and −4.4.", "Polar modes are taken at their transverse frequencies.", "The remaining notes are on the crystal's structure and ground state.", "In our tests on five chlorides and bromides, the gap in r²SCAN with a U was up to 1.5 eV too narrow. We have tested no fluoride, whose gap may be several eV too narrow.", "r²SCAN+U can choose the wrong magnetic order, or give one to a crystal that really has none."], "structure": {"cell": {"a": 4.913, "c": 13.057}, "sites": [["Ni", "3a", 0, 0, 0], ["Ga", "3b", 0, 0, 0.5], ["F", "18f", -0.0007, 0.3722, 0.7502]], "relaxed_in": "r²SCAN+U (U = 2.4 eV on Ni)", "starting_structure": "a calculated one, made by putting other elements into a structure from the Materials Project or the Crystallography Open Database and relaxing it with the learned potential PET-OMat"}, "values": {"highest_mode_slope_cm-1_per_GPa": 1.2, "highest_mode_gruneisen_parameter": 0.08, "least_gruneisen_parameter_of_modes_from_50_cm-1": 0.01, "modes": [{"frequency_cm-1": 153, "symmetry": "Eg", "allowed_in": "Raman", "gruneisen_parameter": 3.1, "slope_cm-1_per_GPa": 11.6, "kinetic_energy_and_motion": "F 100%"}, {"frequency_cm-1": 179, "symmetry": "Eu", "allowed_in": "infrared", "gruneisen_parameter": 0.01, "slope_cm-1_per_GPa": 0.1, "kinetic_energy_and_motion": "F 92%"}, {"frequency_cm-1": 217, "symmetry": "Au", "allowed_in": "infrared", "gruneisen_parameter": 0.19, "slope_cm-1_per_GPa": 1.0, "kinetic_energy_and_motion": "F 64%, Ga 28%"}, {"frequency_cm-1": 236, "symmetry": "Eu", "allowed_in": "infrared", "gruneisen_parameter": 0.17, "slope_cm-1_per_GPa": 1.0, "kinetic_energy_and_motion": "F 39%, Ga 36%, Ni 25%"}, {"frequency_cm-1": 238, "symmetry": "Au", "allowed_in": "infrared", "gruneisen_parameter": 0.7, "slope_cm-1_per_GPa": 4.1, "kinetic_energy_and_motion": "F 66%, Ni 24%"}, {"frequency_cm-1": 246, "symmetry": "Ag", "allowed_in": "Raman", "gruneisen_parameter": 2.66, "slope_cm-1_per_GPa": 15.9, "kinetic_energy_and_motion": "F 100%"}, {"frequency_cm-1": 299, "symmetry": "Ag", "allowed_in": "Raman", "gruneisen_parameter": 0.8, "slope_cm-1_per_GPa": 5.8, "kinetic_energy_and_motion": "F 100%"}, {"frequency_cm-1": 329, "symmetry": "Eg", "allowed_in": "Raman", "gruneisen_parameter": 0.86, "slope_cm-1_per_GPa": 6.9, "kinetic_energy_and_motion": "F 100%"}, {"frequency_cm-1": 371, "symmetry": "Eg", "allowed_in": "Raman", "gruneisen_parameter": 0.7, "slope_cm-1_per_GPa": 6.3, "kinetic_energy_and_motion": "F 100%; stretches Ni–F and Ga–F"}, {"frequency_cm-1": 384, "symmetry": "Au", "allowed_in": "infrared", "gruneisen_parameter": 1.07, "slope_cm-1_per_GPa": 10.0, "kinetic_energy_and_motion": "F 36%, Ni 36%, Ga 28%"}, {"frequency_cm-1": 386, "symmetry": "Eu", "allowed_in": "infrared", "gruneisen_parameter": 0.68, "slope_cm-1_per_GPa": 6.4, "kinetic_energy_and_motion": "Ni 40%, F 34%, Ga 26%"}, {"frequency_cm-1": 522, "symmetry": "Au", "allowed_in": "infrared", "gruneisen_parameter": 0.36, "slope_cm-1_per_GPa": 4.5, "kinetic_energy_and_motion": "F 87%; stretches Ni–F and Ga–F"}, {"frequency_cm-1": 542, "symmetry": "Eu", "allowed_in": "infrared", "gruneisen_parameter": 0.38, "slope_cm-1_per_GPa": 5.0, "kinetic_energy_and_motion": "F 88%; stretches Ni–F and Ga–F"}, {"frequency_cm-1": 638, "symmetry": "Ag", "allowed_in": "Raman", "gruneisen_parameter": 0.08, "slope_cm-1_per_GPa": 1.2, "kinetic_energy_and_motion": "F 100%; stretches Ga–F and Ni–F"}], "bulk_modulus_GPa": 41, "percent_change_of_axes_for_1_percent_of_volume": {"a": 0.5, "c": 0.0}}, "ground_state": {"method": "r²SCAN+U", "program": "dft", "energy_above_hull_meV_per_atom": 31, "magnetic_order": "antiferromagnetic"}, "notes_on_the_results": {"notes": ["A separate calculation of its harmonic spectrum, by frozen waves, found no imaginary mode at its own wavevectors."]}, "run_times": {"this_property": ["r²SCAN+U relaxation in a fixed cell, 5 runs (16 atoms, 256 k-points, spin-polarised): from 12 s (1 step) to 19 s (4 steps) on 16 vCPUs (AMD EPYC), summing to 77 s.", "r²SCAN+U finite-difference Γ-point phonons with their ground state, 3 runs (16 atoms, 98 k-points, spin-polarised): 75 to 80 s each on 16 vCPUs (AMD EPYC), summing to 3.9 min.", "Together these used 83 vCPU-minutes."]}}